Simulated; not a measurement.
{"formula": "Ni2Pt2Cu", "space_group": "Immm", "property": "Bader charges", "method": {"name": "r²SCAN, with Bader's analysis of the density", "program": "our DFT code", "known_error": "In our tests on over 100 crystals, our DFT code's and VASP's mean charges of an element differed by 0.01 e in the median, and by about 0.3 e at most, in perchlorates, where our DFT code's match a calculation with all the electrons."}, "notes": ["A Bader charge is not an oxidation state: in a salt it's usually smaller, and in an alloy it also counts how the atoms share the space.", "Our own script averages the atoms' charges, and gives any maximum of the density on a bond between two like atoms of a non-metal or metalloid to those atoms.", "Electrons between the atoms, as in an electride, count as an atom's unless the density has a maximum there.", "The values leave out spin–orbit coupling.", "The remaining notes are on the crystal's structure and ground state.", "r²SCAN can give a metal moments that are too large, or that the real one lacks, and can choose the wrong order."], "values": {"mean_charges_e": {"Ni": 0.27, "Pt": -0.35, "Cu": 0.16}, "mean_basin_volumes_Å3": {"Ni": 10.8, "Pt": 16.0, "Cu": 11.1}}, "structure": {"cell": {"a": 2.673, "b": 3.691, "c": 13.116}, "sites": [["Ni", "4i", 0, 0, 0.4056], ["Pt", "4i", 0, 0, 0.1911], ["Cu", "2a", 0, 0, 0]], "relaxed_in": "r²SCAN", "starting_structure": "a calculated one from the Alexandria database"}, "ground_state": {"method": "r²SCAN", "program": "our DFT code", "energy_above_hull_meV_per_atom": 94, "magnetic_order": "ferromagnetic"}, "run_times": {"this_property": ["Our DFT code, r²SCAN single point with Bader charges (5 atoms, 1,620 k-points, spin-polarised): 2.9 min on 4 vCPUs (Intel Xeon)."]}}